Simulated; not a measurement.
{"material": "amorphous Si₄₀Se₆₀", "nominal_atomic_percent": {"Se": 60.0, "Si": 40.0}, "how_its_cells_were_made": "A learned potential (a NEP) cooled 6 melts of about 100 atoms (starting temperature 1200 K) at 0.7 K/ps, under 0.3 GPa, and another, PET-MAD, annealed them. VASP, in r²SCAN+rVV10 without spin, then relaxed each glass's atoms and volume at 0 K. The melts were cooled under a load, which was chosen to bring six trial glasses near their measured densities. So fast a quench leaves more disorder than a real glass has, and the composition may really crystallise or unmix.", "cell": "Number 5 of 6. One cell's values scatter about the glass's.", "atoms_in_the_cell": {"Se": 60, "Si": 40}, "structure": {"method": "A learned potential's quench, last relaxed in r²SCAN+rVV10 by our DFT code.", "cubic_cell_side_angstrom": 14.486, "positions_angstrom": {"Se": [[0.15, 4.43, 2.07], [14.32, 8.89, 4.55], [12.38, 2.01, 0.16], [4.94, 13.55, 5.99], [3.91, 1.61, 0.97], [5.78, 4.71, 1.67], [0.98, 6.49, 10.24], [3.42, 10.27, 4.77], [9.46, 9.86, 7.35], [0.97, 4.12, 6.67], [10.9, 7.56, 14.24], [11.23, 7.53, 3.45], [1.49, 11.45, 2.09], [2.38, 11.29, 12.54], [8.17, 6.58, 7.08], [0.86, 0.68, 2.04], [1.37, 2.5, 13.11], [13.22, 10.01, 8.14], [9.31, 3.76, 8.9], [5.24, 12.52, 2.38], [6.0, 2.67, 12.86], [7.39, 6.35, 13.18], [3.15, 5.78, 13.63], [10.79, 0.82, 4.13], [12.81, 10.54, 13.74], [7.74, 0.26, 10.28], [8.34, 12.58, 4.27], [12.29, 4.43, 4.67], [5.73, 9.25, 7.89], [11.59, 11.06, 4.79], [0.47, 12.27, 6.14], [12.54, 5.97, 7.89], [4.17, 9.2, 0.49], [7.59, 1.5, 1.74], [9.49, 4.17, 1.05], [8.05, 8.49, 10.48], [3.33, 3.57, 4.16], [4.55, 13.04, 9.94], [7.77, 7.43, 2.14], [4.39, 8.41, 11.34], [6.15, 11.38, 13.07], [2.37, 10.05, 8.88], [10.59, 13.09, 7.27], [12.15, 13.0, 1.68], [11.47, 0.41, 10.83], [9.32, 0.38, 13.61], [1.7, 0.74, 5.97], [12.09, 2.21, 7.33], [0.06, 13.76, 13.23], [12.97, 3.74, 11.12], [0.8, 13.03, 9.76], [2.04, 7.41, 2.53], [9.67, 10.39, 1.51], [9.83, 11.6, 11.77], [9.05, 3.98, 5.1], [5.88, 3.67, 6.93], [11.62, 6.95, 11.12], [5.94, 5.14, 10.12], [0.54, 8.05, 13.65], [8.12, 0.91, 6.92]], "Si": [[11.93, 10.76, 1.34], [4.11, 1.63, 3.26], [7.69, 5.59, 0.81], [9.46, 14.12, 5.61], [9.88, 8.14, 1.71], [1.15, 6.16, 12.54], [6.23, 11.68, 10.79], [6.4, 1.42, 3.69], [14.42, 4.22, 13.0], [12.37, 9.49, 3.3], [13.46, 10.63, 5.98], [9.21, 3.57, 11.16], [1.85, 9.57, 3.31], [8.48, 12.02, 7.76], [13.12, 4.17, 0.44], [9.42, 1.21, 11.48], [4.3, 10.09, 12.88], [10.93, 2.72, 5.38], [2.51, 7.67, 0.28], [11.11, 5.28, 14.35], [3.22, 12.21, 3.48], [0.04, 1.17, 0.01], [1.29, 2.72, 4.83], [6.0, 9.47, 10.13], [5.91, 2.64, 0.68], [7.35, 4.81, 8.33], [6.32, 13.61, 4.14], [7.89, 8.53, 8.2], [7.34, 2.54, 5.56], [7.17, 4.44, 11.95], [12.6, 12.83, 13.92], [11.02, 4.88, 12.01], [2.67, 11.81, 10.34], [10.81, 13.49, 12.53], [3.24, 14.31, 4.59], [0.62, 11.34, 8.24], [8.38, 12.48, 10.12], [13.21, 4.11, 6.72], [13.28, 5.83, 10.02], [13.98, 2.38, 3.23]]}}, "density": {"method": "The volume that VASP's r²SCAN+rVV10 gave after the learned potential's quench.", "known_error": "It was about 4% under the measured density in 32 chalcogenide glasses and films.", "g_per_cm3": 3.2}, "thermal_conductivity": {"method": "Calculated by the harmonic theory of Allen and Feldman, in r²SCAN+rVV10 without spin, by our plane-wave PAW DFT code. That relaxed the cell's atoms again at its volume, to 0.003 eV/Å, and found its force constants by perturbation theory, at 300 eV and Γ. They were interpolated to 4×4×4 wavevectors, with the long-ranged forces of the Born charges. A mode's diffusivity sums its couplings to the others by the heat flux, and we gave that sum's delta function a Gaussian's standard deviation of 0.54 meV, which is four spacings of the lower half of the modes. The modes have Bose–Einstein statistics, and the structure is frozen at every temperature. Anharmonicity, the long free paths of sound waves, any electrons' heat and a film's interfaces are left out.", "known_error": "It usually reads low, and it failed its check on changes. For about 35 chalcogenide glasses and films at room temperature, it gave a median of about 0.75 of the measured value, and 0.6 to 1.15 for eight in ten. Most bulk selenides read about 0.7, as did Ge₂Sb₂Te₅, the best-measured film, while one laboratory's films and two Te-rich glasses mostly read high. It followed the changes among bulk Ge–Ga–Se glasses, but among like tellurides it did worse than assuming none. Other temperatures are unchecked, and many such glasses soften or crystallise below 600 K.", "at_300_k_w_per_m_k": 0.171, "along_x_y_and_z_at_300_k_w_per_m_k": [0.163, 0.174, 0.176], "by_temperature_w_per_m_k": {"100 K": 0.134, "150 K": 0.151, "200 K": 0.161, "250 K": 0.167, "300 K": 0.171, "400 K": 0.176, "500 K": 0.178, "600 K": 0.179}}, "dielectric_response": {"method": "Perturbation theory in r²SCAN+rVV10 by our DFT code, on one shifted k-point, with the ions' part from the harmonic modes at Γ. One soft mode can dominate that part in a cell.", "known_error": "These weren't checked against measurements, and defect levels in a quenched cell's gap can inflate them. In 99 chalcogenide cells the electronic constant was a median 6% above that of a method in VASP, and the static one 9%.", "electronic_dielectric_constant": 5.17, "static_dielectric_constant": 6.64, "mean_born_charges_e": {"Se": -1.2, "Si": 1.8}}, "run_times": ["r²SCAN+rVV10 relaxation, perturbation theory with a field and Allen–Feldman sums in our DFT code (100 atoms): 715 s on 16 vCPUs (AMD EPYC)."]}